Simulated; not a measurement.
{"formula": "HfPd3", "space_group": "P6_3/mmc", "property": "Bader charges", "method": {"name": "r²SCAN, with Bader's analysis of the density", "program": "our DFT code", "known_error": "In our tests on over 100 crystals, our DFT code's and VASP's mean charges of an element differed by 0.01 e in the median, and by about 0.3 e at most, in perchlorates, where our DFT code's match a calculation with all the electrons."}, "notes": ["A Bader charge is not an oxidation state: in a salt it's usually smaller, and in an alloy it also counts how the atoms share the space.", "Our own script averages the atoms' charges, and gives any maximum of the density on a bond between two like atoms of a non-metal or metalloid to those atoms.", "Electrons between the atoms, as in an electride, count as an atom's unless the density has a maximum there.", "The values leave out spin–orbit coupling."], "values": {"mean_charges_e": {"Hf": 1.86, "Pd": -0.62}, "mean_basin_volumes_Å3": {"Hf": 12.4, "Pd": 16.9}}, "structure": {"cell": {"a": 5.62, "c": 9.228}, "sites": [["Hf", "2a", 0, 0, 0], ["Hf", "2c", "1/3", "2/3", 0.25], ["Pd", "6g", 0.5, 0, 0], ["Pd", "6h", 0.8309, 0.6618, 0.25]], "relaxed_in": "r²SCAN", "starting_structure": "a measured one from the Crystallography Open Database"}, "ground_state": {"method": "r²SCAN", "program": "our DFT code", "energy_above_hull_meV_per_atom": 0, "magnetic_order": "none"}, "run_times": {"this_property": ["Our DFT code, r²SCAN single point with Bader charges (16 atoms, 486 k-points): 50 s on 4 vCPUs (AMD EPYC)."]}}